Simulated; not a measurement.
{"formula": "CuGeSiP3", "space_group": "Cm", "property": "Seebeck coefficient against doping and temperature", "of": {"carriers": "holes"}, "method": {"name": "Boltzmann equation at a constant relaxation time, on HSE06's bands with spin–orbit coupling, as our own script fitted them to its levels and r²SCAN's", "program": "The DFT code and BoltzTraP2 26.3.1", "known_error": "In our tests on five undoped semimetals at 300 K, it had the wrong sign in two, and missed the measured coefficients by 8 to 79 μV/K, while it gave another, Fe₂VAl, a false gap of about 1 eV. In later tests with the DFT code on ScAs and WSi₂, whose bands overlap by over 1 eV, it had the right signs, and missed their small coefficients by up to 7 μV/K. In our tests on 16 doped crystals with gaps under 1 eV in r²SCAN, it missed 66 measured coefficients by 20 μV/K in the median, and nine in ten by under 70."}, "notes": ["BoltzTraP2 interpolated the bands from 560 k-points that symmetry leaves distinct, and misses further points near the edges by about 2 meV.", "The undoped values hang on the gap, and the coefficient above all on the assumption that electrons and holes have the same relaxation time. At 300 K they hold only for a perfect crystal, since a real one's defects can outnumber so few carriers.", "Each mass is that of one parabolic band with as many holes and the same conductivity or Seebeck coefficient. Those are of the holes alone, and count the undoped crystal's own among them.", "While one sign of carrier conducts, the coefficient depends on how the relaxation time changes with energy, and not on its length. The second set of values has scattering in proportion to the density of states, which in doped crystals missed measurements by more, nearly always falling short, and sometimes had the wrong sign.", "The highest power factor is sought among the dopings of 10¹⁷ to 10²¹ per cm³ that give the coefficient the carriers' own sign, and leave the Fermi level within 0.5 eV of the gap.", "Doping only moves the Fermi level in the static crystal's bands, which is crude at 10²¹ per cm³. Phonon drag and polarons are left out, and whether the crystal can be so doped or so heated isn't calculated."], "caution": "Some of these results are doubtful; see the notes after them.", "structure": {"cell": {"a": 12.36, "b": 3.73, "c": 5.319, "beta": 115.37}, "sites": [["Cu", "2a", 0, 0, 0], ["Ge", "2a", 0.3354, 0, 0.3246], ["Si", "2a", 0.6616, 0, 0.6485], ["P", "2a", 0.1611, 0, 0.9029], ["P", "2a", 0.5031, 0, 0.2412], ["P", "2a", 0.8335, 0, 0.5943]], "relaxed_in": "r²SCAN", "starting_structure": "a calculated one from the Open Quantum Materials Database"}, "values": {"net_doping_per_cm3": [1e+18, 1e+19, 1e+20, 1e+21], "seebeck_coefficient_microvolt_per_K": {"300 K": [509, 313, 128, 17], "600 K": [64, 344, 186, 36], "900 K": [-38, 91, 212, 54]}, "seebeck_coefficient_with_scattering_by_density_of_states_microvolt_per_K": {"300 K": [465, 273, 111, 8], "600 K": [46, 317, 167, 18], "900 K": [10, 116, 192, 29]}, "seebeck_coefficient_by_axis_microvolt_per_K": {"best conducting": {"300 K": [506, 310, 127, 18], "600 K": [86, 346, 186, 37], "900 K": [-16, 110, 213, 55]}, "second": {"300 K": [522, 325, 135, 15], "600 K": [176, 372, 190, 31], "900 K": [-1, 179, 217, 47]}, "third": {"300 K": [488, 298, 118, 20], "600 K": [-290, 95, 180, 41], "900 K": [-254, -291, 138, 63]}}, "conductivity_over_relaxation_time_1e18_per_ohm_m_s": {"300 K": [0.064, 0.64, 6.7, 55], "600 K": [0.26, 0.7, 6.6, 54], "900 K": [1.6, 1.6, 6.5, 52]}, "conductivity_over_relaxation_time_by_axis_1e18_per_ohm_m_s": {"best conducting": {"300 K": [0.15, 1.5, 16, 130], "600 K": [0.59, 1.6, 15, 130], "900 K": [3.5, 3.7, 15, 120]}, "second": {"300 K": [0.035, 0.35, 4.0, 33], "600 K": [0.12, 0.41, 4.0, 32], "900 K": [0.72, 0.83, 3.9, 31]}, "third": {"300 K": [0.0043, 0.043, 0.41, 3.4], "600 K": [0.074, 0.056, 0.39, 3.4], "900 K": [0.48, 0.37, 0.42, 3.3]}}, "undoped_seebeck_coefficient_microvolt_per_K": {"300 K": -135, "600 K": -62, "900 K": -53}, "undoped_seebeck_coefficient_with_scattering_by_density_of_states_microvolt_per_K": {"300 K": -272, "600 K": -65, "900 K": -3}, "undoped_seebeck_coefficient_by_axis_microvolt_per_K": {"best conducting": {"300 K": -79, "600 K": -40, "900 K": -31}, "second": {"300 K": -585, "600 K": -187, "900 K": -34}, "third": {"300 K": 237, "600 K": -45, "900 K": -238}}, "undoped_conductivity_over_relaxation_time_1e18_per_ohm_m_s": {"300 K": 0.0023, "600 K": 0.26, "900 K": 1.6}, "undoped_conductivity_over_relaxation_time_by_axis_1e18_per_ohm_m_s": {"best conducting": {"300 K": 0.0051, "600 K": 0.58, "900 K": 3.5}, "second": {"300 K": 0.0012, "600 K": 0.12, "900 K": 0.72}, "third": {"300 K": 0.00067, "600 K": 0.081, "900 K": 0.49}}, "undoped_carriers_of_each_sign_per_cm3": {"300 K": 1.5e+16, "600 K": 1.7e+18, "900 K": 1.1e+19}, "fermi_level_below_the_valence_band_top_eV": {"300 K": [-0.09, -0.02, 0.06, 0.4], "600 K": [-0.18, -0.1, 0.04, 0.39], "900 K": [-0.19, -0.16, 0.0, 0.39]}, "conductivity_mass_in_electron_masses": {"300 K": [0.44, 0.44, 0.42, 0.51], "600 K": [0.43, 0.43, 0.43, 0.52], "900 K": [0.44, 0.44, 0.44, 0.54]}, "seebeck_mass_in_electron_masses": {"300 K": [1.1, 1.1, 1.1, 0.58], "600 K": [0.98, 0.98, 0.92, 0.59], "900 K": [0.87, 0.87, 0.84, 0.61]}, "highest_power_factor_over_relaxation_time_1e10_W_per_m_K2_s": {"300 K": 11, "600 K": 23, "900 K": 34}, "doping_at_that_power_factor_per_cm3": {"300 K": 8e+19, "600 K": 1e+20, "900 K": 2e+20}, "seebeck_coefficient_at_that_power_factor_microvolt_per_K": {"300 K": 146, "600 K": 164, "900 K": 160}, "gap_of_these_bands_eV": 0.37}, "ground_state": {"method": "r²SCAN", "program": "dft", "energy_above_hull_meV_per_atom": 7, "magnetic_order": "none"}, "notes_on_the_results": {"notes": ["The bands are r²SCAN's, corrected by a fit to HSE06's own levels at 71 k-points. Near the edges the fit misses a point that is left out of it by about 6 meV, on average.", "The bands have a gap of 0.37 eV, against an overlap of 0.07 eV in r²SCAN with spin–orbit coupling.", "Within 0.3 eV of their top, the valence bands have maxima at the zone-boundary point k = (1, 0, 0) (one valley). Here k is in the reciprocal axes of the conventional cell. Valleys with a barrier of under 15 meV between them count as one.", "If the real crystal has a gap, even HSE06 may leave it too narrow or closed, since the structure was relaxed without one, which can move the bonds that set it.", "The undoped crystal's own electrons and holes change the coefficient by 10 μV/K or more up to 10¹⁹ per cm³ at 600 K and up to 10²⁰ at 900 K, and the second set's often at heavier doping and lower temperature too. Those values, of which some even have their sign reversed, hang on the gap, and on giving electrons and holes the same relaxation time.", "The values without an axis are for grains of all orientations side by side. In so low a symmetry the axes are the conductivity's principal ones, which are found anew at each doping and temperature. It can conduct under 5% as well along the third as it does at best, so the coefficient there is of little use, and a few carriers of the other sign can set it.", "The remaining notes are on the crystal's structure and ground state.", "The ground state's bands, in r²SCAN, touch or overlap only slightly, and that functional can close a real gap."]}, "run_times": {"this_property": ["r²SCAN+SOC single point with band energies, 7 runs (6 atoms, 480 k-points): from 18 s (bands at 9 k-points) to 40 s (bands at 128 k-points) on 16 vCPUs (AMD EPYC), summing to 3.0 min.", "Gaussian-process model of a hybrid's correction to the bands, 3 runs: 2 s each on 4 vCPUs (Intel Xeon), summing to 6 s.", "HSE06+SOC single point with band energies, 2 runs (6 atoms, 72 k-points, light settings): 93 s (bands at 20 k-points) and 1.9 min (bands at 25 k-points) on 16 vCPUs (AMD EPYC).", "BoltzTraP2, band interpolation and Boltzmann transport (6 atoms, 12 bands, 560 irreducible k-points): 9 s on 4 vCPUs (Intel Xeon).", "BoltzTraP2, band interpolation and search for valleys (6 atoms, 12 bands, 560 irreducible k-points): 6 s on 4 vCPUs (Intel Xeon).", "Together these used 1.7 vCPU-hours."]}}